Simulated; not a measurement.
{"formula": "CeZnSbO", "space_group": "P4/nmm", "property": "Mössbauer parameters", "of": {"nucleus": "121Sb"}, "method": {"name": "r²SCAN", "program": "dft", "known_error": "In our tests its isomer shifts missed 16 measured ones by 0.5 mm/s on average, and its quadrupole couplings missed 83 measured ones of various elements, three of them Sb's, by 10% in the median."}, "notes": ["The parameters are for atoms at rest. Velocities are for the γ ray of 37.13 keV. The coupling is eQVzz, for the ground level's tabulated quadrupole moment Q of −543 mb (Stone, IAEA, INDC(NDS)-0833, 2021).", "The hyperfine field rests on the calculated magnetic order, leaves out its orbital and dipolar parts, and isn't given as a value. At Sb in Pd₂MnSb it was 15% too large (Phys. Rev. C 13, OSTI 7362589).", "The isomer shift is against InSb, from the density at the nucleus by a straight line that is fitted to the measured shifts of 16 sites. In our tests that line put InSb itself at +0.47 mm/s, and not at zero. How well it ranks similar crystals hasn't been tested.", "Spin–orbit coupling is left out, which can move the gradients at and beside Ce and Sb. In our tests it moved some heavy elements' by next to nothing, and Bi's in Bi₂Se₃ by over half.", "The gradients are those of the magnetic state, whose order, uneven filling of the orbitals or slight distortion can give a site a gradient or an asymmetry that the structure's symmetry forbids.", "The remaining notes are on the crystal's structure and ground state.", "r²SCAN leaves the 4f electron of trivalent Ce at the Fermi level, which can make an insulator a metal. A partly filled 4f shell has several states in r²SCAN, and a calculation can end in one that is up to 0.1 eV per atom above the lowest.", "r²SCAN can give a metal moments that are too large, or that the real one lacks, and can choose the wrong order."], "caution": "The crystal's structure or ground state is in some doubt; see the notes after the results.", "values": {"sites": {"Sb": {"isomer_shift_mm_per_s": 0.85, "quadrupole_coupling_mm_per_s": -1.54, "Vzz_1e21_V_per_m2": 3.51, "asymmetry": 0.01, "Vzz_axis": "at 52° to its shortest bond (to Zn)", "contact_hyperfine_field_T": null}}}, "structure": {"origin_choice": 2, "cell": {"a": 4.191, "c": 9.551}, "sites": [["Ce", "2c", 0.25, 0.25, 0.3809], ["Zn", "2a", 0.75, 0.25, 0], ["Sb", "2c", 0.25, 0.25, 0.8199], ["O", "2b", 0.75, 0.25, 0.5]], "relaxed_in": "r²SCAN", "starting_structure": "a calculated one from the Materials Project"}, "ground_state": {"method": "r²SCAN", "program": "dft", "energy_above_hull_meV_per_atom": 0, "magnetic_order": "ferromagnetic", "kind_of_order_is_decided_in_this_method": false}, "notes_on_the_results": {"notes": ["At Sb the calculation gives a contact hyperfine field of −1.3 T, counted as positive along the crystal's net spin moment.", "By Löwdin's projections, Sb's valence shell holds 1.71 s and 4.39 p electrons, of which the p orbital along the axis of Vzz holds 1.45 electrons, and the two across it 1.47 each on average. These counts move charge from anions to cations, so they compare only between sites with like neighbours, and to about 0.03 electron. In our tests an imbalance of under 0.2 electron followed the gradient poorly. In a few test crystals an s electron was worth about −19 mm/s of shift, and a p electron +1.", "The remaining notes are on the crystal's structure and ground state.", "The magnetic order is undecided, since the lowest states are too close to rank with confidence.", "A distortion to a lower symmetry strains the crystal by up to 0.4% and shifts atoms by up to 0.03 Å, which is averaged out in the structure that is given.", "The ground state's bands, in r²SCAN, touch or overlap only slightly, and that functional can close a real gap."]}, "run_times": {"this_property": ["r²SCAN single point with electric field gradients, with its SCF unconverged (16 atoms, 550 k-points, spin-polarised): 13 min on 16 vCPUs (AMD EPYC).", "r²SCAN single point with electric field gradients (16 atoms, 550 k-points, spin-polarised): 8.6 min on 32 vCPUs (AMD EPYC).", "r²SCAN single point with electric field gradients (16 atoms, 280 k-points, spin-polarised): 20 min on 16 vCPUs (AMD EPYC).", "r²SCAN single point (16 atoms, 280 k-points, spin-polarised): 16 min on 16 vCPUs (AMD EPYC).", "Together these used 18 vCPU-hours."]}}